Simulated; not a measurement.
{"series": "Loss of X from ZrX2 as a radical, in the gas", "what_changes": "the ligand X", "about": "These values are gathered from the members' own records, and the series may have further members that aren't given here. A pair of members is compared in the methods that have both. The methods disagree on it if two put it in opposite orders, each by more than any stated margin, and it's otherwise too close to tell if one is within that margin. Signs are counted likewise. A percentage is null where the mean size is within the margin. Agreement between methods doesn't show that they're right.", "quantities": [{"quantity": "the reaction's enthalpy at 298 K, in kJ/mol", "methods_and_checks": ["Single points, in Gaussian bases, on PBE0-D3(BJ) structures, with shared vibrational and spin–orbit terms. CCSD(T) is in a triple-zeta basis, with MP2's correction to quadruple zeta. A member may never have been made. The check that follows covers only the members that are marked as within it. On 30 measured transition metals' bond enthalpies (nearly all to F, Cl or methyl, and none of them to Zr or Hf), ωB97M-V is off by a mean of 18 kJ/mol (4.8%), and passes the marks that were set beforehand."], "members": [{"member": "ZrH2 (X = H)", "note": "In ωB97M-V the broken-symmetry singlet (a mixture of spins, with ⟨S²⟩ = 0.84 in ωB97M-V) of ZrH2 is only 9 kJ/mol higher, which is too little to be sure of its spin. ZrH has a degenerate ground state, whose spin–orbit lowering (about 6 kJ/mol to first order) is treated only roughly, and may be missed in part or wholly. Every method shares that error. In ωB97M-V the broken-symmetry doublet (a mixture of spins, with ⟨S²⟩ = 1.22 in ωB97M-V) of ZrH is only 7 kJ/mol higher, which is too little to be sure of its spin.", "ωB97M-V": 301.6, "PBE0-D3(BJ)": 283.5, "r²SCAN-D4": 284.0, "ωB97M(2)": 299.8, "CCSD(T)": 304.7}, {"member": "ZrMe2 (X = Me)", "note": "In ωB97M-V, ZrMe2 is a mixture of spins (⟨S²⟩ is 0.66, against 0.00 for a pure singlet), and its energy isn't corrected for that. The methods disagree on the spin of ZrMe2: the triplet is lower in PBE0-D3(BJ) and r²SCAN-D4 and ωB97M(2). Every value is for the singlet. The methods disagree on the spin of ZrMe: the quartet is lower in PBE0-D3(BJ) and r²SCAN-D4. Every value is for the doublet.", "ωB97M-V": 291.4, "PBE0-D3(BJ)": 297.3, "r²SCAN-D4": 285.3, "ωB97M(2)": 291.3, "CCSD(T)": 282.1}, {"member": "ZrEt2 (X = Et)", "note": "In ωB97M-V the broken-symmetry singlet (a mixture of spins, with ⟨S²⟩ = 0.74 in ωB97M-V) of ZrEt2 is only 1 kJ/mol higher, which is too little to be sure of its spin. The methods disagree on the spin of ZrEt: the quartet is lower in PBE0-D3(BJ) and r²SCAN-D4. Every value is for the doublet. Its own record has more doubts.", "ωB97M-V": 277.7, "PBE0-D3(BJ)": 296.8, "r²SCAN-D4": 288.9, "ωB97M(2)": 287.7, "CCSD(T)": 274.3}, {"member": "ZrCl2 (X = Cl)", "note": "In ωB97M-V the broken-symmetry singlet (a mixture of spins, with ⟨S²⟩ = 0.86 in ωB97M-V) of ZrCl2 is only 9 kJ/mol higher, which is too little to be sure of its spin. ZrCl has a degenerate ground state, whose spin–orbit lowering (about 7 kJ/mol to first order) is treated only roughly, and may be missed in part or wholly. Every method shares that error. In ωB97M-V the broken-symmetry doublet (a mixture of spins, with ⟨S²⟩ = 0.90 in ωB97M-V) of ZrCl is only 1 kJ/mol higher, which is too little to be sure of its spin.", "ωB97M-V": 521.1, "PBE0-D3(BJ)": 511.7, "r²SCAN-D4": 513.6, "ωB97M(2)": 526.7, "CCSD(T)": 526.1}, {"member": "ZrBr2 (X = Br)", "note": "In ωB97M-V the broken-symmetry singlet (a mixture of spins, with ⟨S²⟩ = 0.87 in ωB97M-V) of ZrBr2 is only 9 kJ/mol higher, which is too little to be sure of its spin. ZrBr has a degenerate ground state, whose spin–orbit lowering (about 7 kJ/mol to first order) is treated only roughly, and may be missed in part or wholly. Every method shares that error. In ωB97M-V the broken-symmetry doublet (a mixture of spins, with ⟨S²⟩ = 1.06 in ωB97M-V) of ZrBr is only 6 kJ/mol higher, which is too little to be sure of its spin.", "ωB97M-V": 445.9, "PBE0-D3(BJ)": 446.2, "r²SCAN-D4": 448.3, "ωB97M(2)": 463.6, "CCSD(T)": 465.6}, {"member": "ZrI2 (X = I)", "note": "In ωB97M-V the broken-symmetry singlet (a mixture of spins, with ⟨S²⟩ = 0.89 in ωB97M-V) of ZrI2 is only 8 kJ/mol higher, which is too little to be sure of its spin. ZrI has a degenerate ground state, whose spin–orbit lowering (about 8 kJ/mol to first order) is treated only roughly, and may be missed in part or wholly. Every method shares that error.", "ωB97M-V": 363.6, "PBE0-D3(BJ)": 367.2, "r²SCAN-D4": 364.3, "ωB97M(2)": 386.0, "CCSD(T)": 388.1}, {"member": "Zr(NMe2)2 (X = NMe2, dimethylamido)", "note": "In ωB97M-V, Zr(NMe2)2 is a mixture of spins (⟨S²⟩ is 0.50, against 0.00 for a pure singlet), and its energy isn't corrected for that. The methods disagree on the spin of Zr(NMe2)2: the triplet is lower in r²SCAN-D4. Every value is for the singlet. The methods disagree on the spin of Zr(NMe2): the quartet is lower in r²SCAN-D4. Every value is for the doublet.", "ωB97M-V": 368.1, "PBE0-D3(BJ)": 377.4, "r²SCAN-D4": 372.9, "ωB97M(2)": 378.4, "CCSD(T)": 380.4}, {"member": "Zr(OH)2 (X = OH, hydroxo)", "note": "In ωB97M-V, Zr(OH)2 is a mixture of spins (⟨S²⟩ is 0.60, against 0.00 for a pure singlet), and its energy isn't corrected for that. The methods disagree on the spin of Zr(OH)2: the triplet is lower in PBE0-D3(BJ) and r²SCAN-D4 and ωB97M(2). Every value is for the singlet.", "ωB97M-V": 529.1, "PBE0-D3(BJ)": 531.2, "r²SCAN-D4": 536.2, "ωB97M(2)": 533.4, "CCSD(T)": 526.3}], "agreement": {"margin": 4.0, "all methods": {"on_each_member's_sign": {"agree": 8, "disagree": 0}, "on_each_pair's_order": {"agree": 23, "disagree": 3, "too_close_to_tell": 2}}, "PBE0-D3(BJ) against ωB97M-V": {"on_each_member's_sign": {"agree": 8, "disagree": 0}, "on_each_pair's_order": {"agree": 25, "disagree": 2, "too_close_to_tell": 1}, "mean_difference": 1.6, "mean_absolute_difference_as_percent_of_the_mean_size": 2.2, "mean_absolute_difference_in_changes_between_members_as_percent_of_their_mean_size": 11.1}, "r²SCAN-D4 against ωB97M-V": {"on_each_member's_sign": {"agree": 8, "disagree": 0}, "on_each_pair's_order": {"agree": 25, "disagree": 1, "too_close_to_tell": 2}, "mean_difference": -0.625, "mean_absolute_difference_as_percent_of_the_mean_size": 1.9, "mean_absolute_difference_in_changes_between_members_as_percent_of_their_mean_size": 9.2}, "ωB97M(2) against ωB97M-V": {"on_each_member's_sign": {"agree": 8, "disagree": 0}, "on_each_pair's_order": {"agree": 26, "disagree": 1, "too_close_to_tell": 1}, "mean_difference": 8.55, "mean_absolute_difference_as_percent_of_the_mean_size": 2.3, "mean_absolute_difference_in_changes_between_members_as_percent_of_their_mean_size": 8.4}, "CCSD(T) against ωB97M-V": {"on_each_member's_sign": {"agree": 8, "disagree": 0}, "on_each_pair's_order": {"agree": 26, "disagree": 1, "too_close_to_tell": 1}, "mean_difference": 6.14, "mean_absolute_difference_as_percent_of_the_mean_size": 2.6, "mean_absolute_difference_in_changes_between_members_as_percent_of_their_mean_size": 11.9}}}, {"quantity": "the length of the bond that breaks, in Å", "methods_and_checks": ["Relaxed in PBE0-D3(BJ), in the DFT code. On 33 measured gas-phase bond lengths, PBE0-D3(BJ) is off by a mean of 0.009 Å (0.5%), and passes the marks that were set beforehand."], "members": [{"member": "ZrH2 (X = H)", "PBE0-D3(BJ)": 1.859}, {"member": "ZrMe2 (X = Me)", "PBE0-D3(BJ)": 2.177}, {"member": "ZrEt2 (X = Et)", "PBE0-D3(BJ)": 2.206}, {"member": "ZrCl2 (X = Cl)", "PBE0-D3(BJ)": 2.345}, {"member": "ZrBr2 (X = Br)", "PBE0-D3(BJ)": 2.495}, {"member": "ZrI2 (X = I)", "PBE0-D3(BJ)": 2.711}, {"member": "Zr(NMe2)2 (X = NMe2, dimethylamido)", "PBE0-D3(BJ)": 2.0}, {"member": "Zr(OH)2 (X = OH, hydroxo)", "PBE0-D3(BJ)": 1.912}]}]}